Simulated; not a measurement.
{"material": "amorphous Mo₄₄B₂₆Zn₁₈Al₁₂", "nominal_atomic_percent": {"Al": 12.0, "B": 26.0, "Mo": 44.0, "Zn": 18.0}, "how_its_cells_were_made": "The learned potential PET-MAD-S 1.6 cooled 6 melts of about 100 atoms (starting temperature 3400 to 3600 K) at 93 to 99 K/ps, with its pressure corrected to DFT's, to 45% of their starting temperature, and then to 300 K in a few ps. VASP, in r²SCAN at one k-point, without spin, then relaxed each glass's atoms and volume at 0 K. So fast a quench leaves more disorder than a real glass has, and the composition may really crystallise or unmix.", "cell": "Number 2 of 6. One cell's values scatter about the glass's.", "atoms_in_the_cell": {"Al": 12, "B": 26, "Mo": 44, "Zn": 18}, "structure": {"method": "A learned potential's quench, relaxed in r²SCAN by VASP.", "cubic_cell_side_angstrom": 10.897, "positions_angstrom": {"Al": [[3.74, 10.21, 10.64], [1.62, 8.48, 10.59], [8.42, 8.95, 8.43], [5.18, 6.92, 3.05], [8.43, 1.58, 5.68], [3.85, 5.35, 4.8], [3.37, 4.72, 10.7], [1.65, 3.13, 0.86], [7.81, 0.39, 3.35], [0.35, 4.55, 2.66], [1.5, 0.35, 0.37], [0.26, 3.41, 5.32]], "B": [[6.07, 9.52, 5.53], [5.12, 8.1, 5.01], [8.83, 7.27, 5.92], [1.29, 10.28, 6.4], [5.85, 6.45, 5.16], [1.96, 0.78, 3.81], [3.7, 3.31, 1.57], [3.52, 9.7, 2.1], [1.95, 10.14, 4.79], [4.43, 10.41, 8.42], [5.68, 1.24, 2.79], [9.91, 8.18, 6.95], [5.5, 0.47, 9.46], [7.15, 3.03, 4.55], [8.81, 4.63, 2.26], [7.49, 6.15, 5.64], [2.54, 6.69, 0.52], [10.55, 9.78, 6.57], [5.18, 2.39, 1.25], [4.02, 2.88, 5.53], [2.43, 2.2, 8.15], [9.57, 5.19, 9.94], [3.26, 10.45, 3.77], [8.43, 2.19, 10.82], [10.71, 4.07, 7.39], [9.72, 5.19, 8.24]], "Mo": [[2.21, 6.22, 8.87], [6.29, 2.49, 10.06], [10.6, 1.57, 10.06], [0.38, 1.68, 2.48], [2.18, 10.87, 8.59], [8.7, 4.38, 6.1], [3.72, 8.3, 8.62], [5.36, 9.85, 3.4], [10.8, 6.13, 6.65], [5.98, 9.07, 9.69], [7.12, 5.09, 3.59], [2.41, 4.09, 6.81], [6.4, 7.76, 6.92], [10.35, 7.18, 9.24], [5.74, 1.17, 5.18], [9.42, 0.56, 1.19], [9.27, 2.98, 3.63], [4.47, 1.59, 7.53], [5.02, 3.2, 3.47], [9.09, 3.19, 8.84], [7.38, 2.76, 1.81], [10.74, 0.38, 4.86], [1.12, 8.57, 7.8], [2.98, 5.44, 2.31], [7.84, 0.27, 9.92], [5.91, 0.27, 0.82], [5.81, 4.29, 5.96], [0.83, 7.23, 2.32], [2.41, 1.3, 5.96], [3.02, 8.13, 3.89], [3.44, 1.08, 2.14], [9.92, 3.62, 0.67], [7.4, 7.94, 4.19], [8.5, 9.67, 5.76], [3.65, 1.93, 10.37], [4.1, 7.98, 0.97], [3.8, 9.73, 6.25], [9.57, 6.22, 3.99], [0.57, 8.39, 5.0], [0.72, 5.71, 0.13], [5.45, 4.79, 1.42], [6.54, 10.61, 7.46], [1.29, 9.86, 2.54], [2.45, 3.07, 3.74]], "Zn": [[7.6, 4.72, 10.83], [7.59, 9.3, 1.53], [7.74, 6.98, 9.68], [1.24, 3.72, 9.25], [4.46, 6.04, 7.39], [9.3, 0.5, 7.76], [6.98, 4.87, 8.3], [1.42, 5.77, 4.53], [10.52, 9.96, 9.59], [4.45, 3.95, 8.62], [2.54, 7.07, 6.3], [10.09, 8.8, 0.78], [9.2, 6.49, 1.15], [5.24, 6.35, 9.87], [7.01, 2.43, 7.48], [0.36, 1.94, 7.44], [6.69, 7.12, 1.05], [9.63, 9.12, 3.21]]}}, "density": {"method": "The volume that VASP's r²SCAN gave after the learned potential's quench.", "known_error": "Against 31 measured amorphous metals it was 3% high on average, and its root-mean-square error in a change was 9%.", "g_per_cm3": 7.7}, "resistivity": {"method": "Calculated by the Kubo–Greenwood formula, in r²SCAN without spin, by our plane-wave PAW DFT code, at 500 eV on a shifted 3×3×3 mesh. The formula's delta function is broadened to a half-width of 0.1 eV at 1/e of its height. The conductivity is averaged over the axes. The structure is VASP's relaxed one, with no thermal motion, so the temperature enters only by the Fermi function. Spin–orbit coupling, localisation beyond the cell, and a real sample's impurities, voids and surfaces are left out.", "known_error": "It narrowly missed our bar on 93 measured amorphous metals with under 40% of Mn, Fe and Co. It was about 10% low on average, and the root-mean-square error of the logarithm was 26% (32% among films), against 53% for one constant. By a split made afterwards, the 71 that are based on transition metals give 21% against 28%, with 83% of clearly different pairs in the right order, where our bar is 85%. All ten that measure over 300 µΩ cm came out at 0.4 to 0.7 of that. Only one of the 93 held nitrogen, and none was a boride or phosphide of an early transition metal.", "cautions": ["Some of these results are doubtful; see the notes after them."], "at_300_k_microohm_cm": 175.0, "at_other_broadenings_microohm_cm": {"0.05 eV": 155.0, "0.2 eV": 181.0, "0.4 eV": 171.0}, "notes_on_the_results": {"cautions": ["In this cell, the program found no broadening at which the conductivity is level at 300 K.", "Among the checked alloys that were calculated at 100 to 200 µΩ cm, one constant did as well as this method (22%), so a small difference from another such alloy may not be real."]}}, "density_of_states": {"method": "Our sums over the same levels, in r²SCAN without spin, by our plane-wave PAW DFT code, each broadened by exp(−x²/s²) with s = 0.15 eV, and counting both spins.", "known_error": "It wasn't checked against measurements. A measured Sommerfeld coefficient is larger than the bare one, by the electrons' coupling to vibrations and spins.", "at_the_fermi_level_per_ev_and_atom": 0.45}, "run_times": ["r²SCAN ground state and Kubo–Greenwood sums in our DFT code (100 atoms): 121 s on 16 vCPUs (AMD EPYC)."]}